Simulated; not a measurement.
{"formula": "K2H2S", "space_group": "I4/mmm", "property": "relaxed structure and formation energy", "method": {"name": "r²SCAN", "program": "dft", "known_error": "On compounds other than oxides and halides in our tests, it missed measured formation enthalpies by 0.06 eV per atom and volumes by 1.6% on average. Its competing phases and elements may have used any of our builds. Put on one zero, their energies agreed within 0.13 meV per atom in nine of ten, but about one magnetic run in fifty ended in another state."}, "notes": ["A learned potential took the relaxation's first steps, and DFT finished it. No distortion of lower symmetry was looked for, except any that an order of spins or orbitals brings, so the crystal may be unstable against one.", "The hull is built from a list of measured and predicted phases of these elements, in the same method. Most of those were relaxed by a learned potential and then loosely by DFT, which in a few left the potential's cell as it was.", "The formation energy leaves out zero-point energy, which matters with so much hydrogen.", "The formation energy is relative to bcc K, H₂ molecules and orthorhombic S₈.", "Our list of phases has no other structure of this formula, so none was compared.", "The gap in r²SCAN is typically 20 to 30% too narrow, by our tests."], "values": {"formation_energy_eV_per_atom": -0.762, "energy_above_hull_meV_per_atom": 0, "cohesive_energy_eV_per_atom": 2.63, "band_gap_eV": 3.92, "gap_is_direct": false, "least_direct_gap_eV": 4.14, "density_g_per_cm3": 1.82, "volume_Å3_per_atom": 20.5, "magnetic_order": "none", "dimensions_of_bonding": 3, "is_polar": false, "nearest_neighbours_Å": {"H–H": 0.75, "K–H": 3.03, "H–S": 3.19}, "neighbours": {"K": "4 H at 3.03 Å and 4 S at 3.22 Å [KH₄S₄ cube]", "H": "1 H at 0.75 Å and 4 K at 3.03 Å", "S": "2 H at 3.19 Å and 8 K at 3.22 Å"}, "shortest_distances_of_other_pairs_Å": {"K–K": 3.57}, "lowest_mixture_of_other_formulas": [{"formula": "K2S", "space_group": "Fm-3m", "share_of_atoms": 0.6, "formation_energy_eV_per_atom": -1.264, "structure_is_from": "the Materials Project"}, {"formula": "H2", "share_of_atoms": 0.4}], "energy_above_that_mixture_meV_per_atom": -3}, "structure": {"cell": {"a": 5.358, "c": 7.142}, "sites": [["K", "4d", 0, 0.5, 0.25], ["H", "4e", 0, 0, 0.4473], ["S", "2a", 0, 0, 0]], "relaxed_in": "r²SCAN", "before_relaxation": {"source": "a calculated one from the Alexandria database", "space_group": "I4/mmm", "cell": {"a": 5.394, "c": 7.148}, "sites": [["K", "4d", 0, 0.5, 0.25], ["H", "4e", 0, 0, 0.4468], ["S", "2a", 0, 0, 0]]}}, "notes_on_the_results": {"notes": ["The relaxed crystal is itself among the listed phases, one from Alexandria.", "No moments survive from a start with parallel spins.", "The band gap is indirect, from the zone-boundary point k = (0.5, 0.5, 0.5) to a point near k = (0, 0, 0.46). The least direct gap lies at a point near k = (0, 0, 0.47). Here k is in the reciprocal axes of the conventional cell."]}, "run_times": {"relaxation_and_ground_state": ["The learned potential PET-MAD, first guess at the structure, which DFT may not use (5 atoms): 23 s on 4 vCPUs (AMD EPYC).", "r²SCAN single point (5 atoms, 5×5×5 k-mesh, spin-polarised): 4 s on 4 vCPUs (Intel Xeon).", "r²SCAN relaxation, 2 runs (5 atoms): 5 s (7×7×7 k-mesh, 2 steps) and 12 s (5×5×5 k-mesh, 6 steps) on 4 vCPUs (Intel Xeon).", "r²SCAN single point with band energies, 2 runs (5 atoms, 5×5×5 k-mesh): 8 s (bands at 10 k-points) and 9 s (bands at 61 k-points) on 4 vCPUs (Intel Xeon).", "Together these used 4.1 vCPU-minutes."]}}